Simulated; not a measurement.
{"series": "Films of ScNi2Ga (space group Fm-3m) with diffuse faces", "what_changes": "the face and the current's direction", "about": "These values are gathered from the members' own records, and the series may have further members that aren't given here. A pair of members is compared in the methods that have both. The methods disagree on it if two put it in opposite orders, each by more than any stated margin, and it's otherwise too close to tell if one is within that margin. Signs are counted likewise. A percentage is null where the mean size is within the margin. Agreement between methods doesn't show that they're right.", "quantities": [{"quantity": "the resistivity at 10 nm and 295 K, in µΩ cm", "methods_and_checks": ["Plane-wave PAW DFT, on perfect crystals, each at its functional's own 0 K lattice. Each film or square line is a flawless single crystal at 295 K, with the bulk's bands, and with walls that are assumed to scatter every electron diffusely. Grain boundaries, liners, surface states and confinement are left out, so the narrowest widths only show that model's limit. It's solved in the relaxation-time approximation, in which each state takes the transport time of the nearest patch of the Fermi surface in the bulk's full Boltzmann solution for scattering by phonons. A mean is over 192 evenly spread orientations, as for long grains in series. This model passed its lab check on elemental metals' films. With diffuse faces the main method differed from 16 measured rises in resistivity of thin single-crystal films, of 6 elemental metals and nearly all from one laboratory, by 39% on average (12 too low), where our limit for passing is 50%, and gave about half of the one magnet's. It differed from 12 less certain values by a factor of 1.5 on average. An earlier study of this model missed a stricter limit on more films. Lines are unchecked. No compound has a firm check. The indices count a conventional cell whose a, b and c are 5.99, 5.99 and 5.99 Å."], "members": [{"member": "(001), with the current along [110]", "r²SCAN": 24.6, "PBEsol": 22.1, "RPBE": 24.2}, {"member": "(001), with the current at right angles to [110]", "r²SCAN": 24.6, "PBEsol": 22.1, "RPBE": 24.2}, {"member": "(110), with the current along [1-10]", "r²SCAN": 28.3, "PBEsol": 26.0, "RPBE": 27.6}, {"member": "(110), with the current at right angles to [1-10]", "r²SCAN": 24.5, "PBEsol": 21.9, "RPBE": 23.9}, {"member": "(111), with the current along [10-1]", "r²SCAN": 27.5, "PBEsol": 25.1, "RPBE": 26.8}, {"member": "(111), with the current at right angles to [10-1]", "r²SCAN": 27.5, "PBEsol": 25.1, "RPBE": 26.8}], "agreement": {"margin": 0.3, "all methods": {"on_each_member's_sign": {"agree": 6, "disagree": 0}, "on_each_pair's_order": {"agree": 11, "disagree": 0, "too_close_to_tell": 4}}, "PBEsol against r²SCAN": {"on_each_member's_sign": {"agree": 6, "disagree": 0}, "on_each_pair's_order": {"agree": 11, "disagree": 0, "too_close_to_tell": 4}, "mean_difference": -2.45, "mean_absolute_difference_as_percent_of_the_mean_size": 9.4, "mean_absolute_difference_in_changes_between_members_as_percent_of_their_mean_size": 6.2}, "RPBE against r²SCAN": {"on_each_member's_sign": {"agree": 6, "disagree": 0}, "on_each_pair's_order": {"agree": 11, "disagree": 0, "too_close_to_tell": 4}, "mean_difference": -0.583, "mean_absolute_difference_as_percent_of_the_mean_size": 2.2, "mean_absolute_difference_in_changes_between_members_as_percent_of_their_mean_size": 8.2}}}]}